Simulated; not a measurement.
{"formula": "SrAgCl4", "space_group": "Pmmn", "property": "orbital make-up of the electronic states", "method": {"name": "r²SCAN+rVV10, with Löwdin's projections of the states", "program": "our DFT code", "known_error": "In our tests on 61 crystals, our DFT code and VASP agreed within 0.05 eV on a centre and 1 point on a share nine times in ten, but another choice of orbitals often changes a share by 10 to 60% of itself, and typically moves a centre by 0.1 eV, or by 0.3 for an early metal's d and 0.7 for a metal's p."}, "notes": ["Our DFT code projects the states on free atoms' orbitals, made orthogonal by Löwdin's method, and our own script averages over energy, so counts and shares are approximate.", "A shell's centre is the mean energy of the middle 80% of its filled states, over all its element's atoms, and its marks are the means around their 10% and 90% points. Its count includes its share of the bonds, so a formally empty shell has one too.", "Energies are from the Fermi level, and states are counted down to −12 eV, or −17 for Cl 3p. A shell may have gaps between its marks, so its centre is a mean and needn't be a level. Weight in a distant band can pull a mark far out, and the centre too.", "Densities of states are of both spins, and are converged to about 5%, except beside narrow peaks and in dips. Those at the Fermi level are averaged over about 0.1 eV, so beside a steep edge they take in its tail.", "The rest of the states lies in shells that aren't named, such as most elements' outer s, or in no orbital, as between the atoms. Most metals' empty p shells aren't projected on, so their neighbours' counts and shares take in part of that weight.", "The empty d shell of Sr is projected on for the shares, and not for the counts.", "The d shell of Sr is wide enough to take in part of the neighbours' states, so its weight at the Fermi level can be too high."], "caution": "The crystal's structure or ground state is in some doubt; see the notes after the results.", "structure": {"origin_choice": 2, "cell": {"a": 4.806, "b": 8.638, "c": 7.419}, "sites": [["Ag", "2a", 0.25, 0.25, 0.0621], ["Sr", "2b", 0.25, 0.75, 0.5108], ["Cl", "2a", 0.25, 0.25, 0.7395], ["Cl", "2b", 0.25, 0.75, 0.9306], ["Cl", "4e", 0.25, 0.0587, 0.3355]], "relaxed_in": "r²SCAN+rVV10", "starting_structure": "a calculated one from the Alexandria database"}, "values": {"filled_shells": {"Ag 4d": {"electrons_per_atom": 9.5, "centre_eV": -3.31, "lower_mark_eV": -4.7, "upper_mark_eV": -1.2}, "Cl 3p": {"electrons_per_atom": 5.6, "centre_eV": -2.04, "lower_mark_eV": -4.2, "upper_mark_eV": -0.8}}, "states_at_the_fermi_level_per_eV_per_atom": 0.12, "mean_states_per_eV_per_atom_in_ranges_from_the_fermi_level": {"−1.5 to 0 eV": 1.12, "−0.3 to 0 eV": 0.17, "0 to 0.3 eV": 0.13, "0 to 1.5 eV": 0.11}, "shares_at_the_fermi_level_percent": {"Cl 3p": 64, "Ag 4d": 31, "Sr 4d": 1, "the rest": 3}, "states_at_the_fermi_level_per_eV_per_atom_of_its_element": {"Ag 4d": 0.23, "Sr 4d": 0.007, "Cl 3p": 0.12}}, "ground_state": {"method": "r²SCAN+rVV10", "program": "our DFT code", "energy_above_hull_meV_per_atom": 46, "magnetic_order": "none"}, "notes_on_the_results": {"notes": ["Within 1.5 eV of the Fermi level the density of states, per eV and atom and averaged over about 0.1 eV, is highest (2.26) at −1.15 eV. It stays above half of that from −2.18 to −0.88 eV, which reaches beyond those 1.5 eV. Within 1.5 eV of the Fermi level it is lowest (0.000) at the upper end of that range.", "The remaining notes are on the crystal's structure and ground state.", "By the formula's charges, there are holes on its Ag or its anions, which r²SCAN+rVV10 may spread too far. So the real crystal may have moments or a gap, as most other salts with such holes do in our calculations."]}, "run_times": {"this_property": ["Our DFT code, r²SCAN+rVV10 single point with density of states, 2 runs (12 atoms, 160 k-points, 1,008-point k-mesh for the density of states): 38 to 40 s each on 16 vCPUs (Intel Xeon).", "Of these, the runs added for the analysis of the shells (methods run: r²SCAN+rVV10) used 10 vCPU-minutes.", "Of these, the runs added for the analysis of the Fermi level (methods run: r²SCAN+rVV10) used 11 vCPU-minutes.", "A calculation may also rest on runs that weren't added for it."]}}